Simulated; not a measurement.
{"film": "amorphous In–Ga–Zn oxide (In:Ga:Zn = 3:2:1)", "defect": "an oxygen vacancy", "method": "Plane-wave PAW DFT in VASP 6.6.1, with the potentials In_d, Ga_d_GW, Zn, O and H, at 450 eV, in a periodic amorphous cell of about 72 metal atoms, made self-consistent at the one k-point (¼, ¼, ¼). Each run begins with a rough one in PBEsol, which in a charged cell gives a BRMIX warning, as it starts from neutral atoms. Every run is a single point at a structure that r²SCAN relaxed in our DFT code, in a cell that a learned potential had quenched. A defect's structure is a minimum from a search about one site. It needn't be the lowest there, nor its charge the stable one. The cell has one defect for about 100 O, and a uniform background cancels any charge. Its O are matched to the perfect film's by the least movement, which also names any vacant site, and a distance from the defect is from the nearest of that site and its H. r²SCAN and LAK are meta-GGAs, and HSE06 is a screened hybrid. A shift is a core electron's binding energy, as XPS sees it, less its element's mean in the perfect cell. An initial-state shift has no hole, and is that of the depth of r²SCAN's 1s level, for the metals too. A shift with the hole comes from the cost in total energy of taking an electron from one atom's O 1s, In 3d, Ga 2p or Zn 2p shell and out of the cell, while the valence electrons relax, without spin, and the atoms and the other core electrons are held. That cost less the 1s level's depth is set against its mean over eight O, or two atoms of that metal, drawn at random from the perfect cell, and the difference is added to the initial-state shift. A defect's cell is aligned with the perfect one on the levels of the half of the atoms that lie furthest from the defect. The atoms described are any hydroxyl's O, the nearest metal to any H on metal and, where electrons are trapped, the nearby metal or pair of metals whose spheres gain most s electrons in r²SCAN. Beside an H, those must also match the metals that hold the electrons in our DFT code. If that leaves no O or no metal, the most changed one is added, which is that within 4 Å whose 1s level the defect moves most, up or down. In, Ga and Zn count as bonded to O within 2.65, 2.35 and 2.5 Å, and to H within 2.45, 2.2 and 2.25, and H to O within 1.3.", "film's_making": "The film is modelled by 8 cubic, periodic and stoichiometric cells of 174 atoms, with no surface and no hydrogen of their own. A learned potential cooled each from a melt, at 10 K/ps from 1,900 to 700 K, at no pressure. r²SCAN relaxed the cells to zero pressure, though a cube keeps a shear stress of about 1 GPa, and aged them: it put a vacancy (neutral, and +2) or a proton at each O, or a hydride beside each metal atom, relaxed, undid that and relaxed again, and kept any form that was over 0.04 eV lower with no O–O or metal–metal bond. A wider search can still find lower ones. A sputtered or ALD film isn't made so, and its structure may differ.", "known_errors": "An initial-state shift can have the wrong sign beside a defect: in our first 450 or so defects, r²SCAN's hole added 0.4 to 1.0 eV at a hydroxyl, and took 0.3 to 1.0 eV from a metal with trapped electrons, 0.2 ± 0.1 from a hydride's metal and 0.1 ± 0.2 from an O beside a vacancy. Beside a charged defect that was alone, with no free carriers, the shifts would be roughly 0.2 eV higher for each positive charge and lower for each negative one, which can be 100% of them, and that isn't added. The few drawn atoms leave the zero of the shifts with a hole unsure by about 0.04 eV, or 8% of a shift of 0.5 eV. In five defects' cells, a cutoff of 600 eV or four k-points moved r²SCAN's shifts by at most 0.01 eV, or 2% of their mean size. Between gases, such shifts were within about 5% of those of PySCF with all electrons, though each metal had only two or three gases. No larger cell was tried, and no second code has repeated a film.", "lab_check": "Against hydroxyls' measured O 1s shifts in eight crystalline hydroxides and oxyhydroxides, r²SCAN's were 14% (0.16 eV) off on average, mostly too small, which passes our bar of 25%. LAK's and HSE06's were 12% off. In amorphous InGaZnO₄, ZnGa₂O₄ and ZnAl₂O₄, seven separations of O 1s from a metal's line, less the same in that metal's own oxide, were 92% (0.23 eV) off in r²SCAN, which misses that bar, though the sources themselves scatter by 0.1 to 0.3 eV. The shifts of metal–metal bonds in GaSe and InSe had the right sign and were 33% too small, but are too few for a test. No shift at a vacancy or a hydride was checked.", "series": "XPS shifts: oxygen vacancies in amorphous In–Ga–Zn oxide (In:Ga:Zn = 3:2:1)", "cell": {"name": "cell 8, site 126", "atoms_with_no_defect": "In36 Ga24 Zn12 O102", "side_Å": 13.08, "film's_density_g/cm³": 6.15}, "charge": "0", "metals_about_the_vacant_site_in_the_perfect_film": "InGa2", "atoms_within_4_Å_of_the_defect_or_described_below,_by_their_numbers_in_this_cell,_xyz_in_Å": "the vacant site: 0.00 0.00 0.00; In 15: 0.92 -1.35 0.29; Ga 56: 0.14 0.57 -1.72; Ga 50: -1.77 0.27 1.85; O 147: -0.75 -1.37 2.06; O 135: -1.91 1.77 0.79; O 74: 2.02 -0.54 2.05; O 75: -1.20 -0.17 -2.77; Ga 36: 2.35 1.28 1.65; O 131: 0.83 2.19 2.12; O 151: 2.80 -1.17 -0.89; O 171: 2.71 1.79 -0.05; O 118: 0.03 2.29 -2.45; O 80: 1.63 0.39 -3.02; O 97: 0.99 -3.38 -0.72; O 93: -3.41 -0.41 1.32; O 99: -1.32 -2.80 -2.23; In 27: 0.68 -0.84 3.68; In 19: 3.31 0.83 -1.83; O 170: -1.35 0.87 3.53; In 11: -3.73 1.34 -0.20; O 120: 1.01 -3.26 2.02", "atoms": [{"line": "O 1s of atom 135", "is": "the most changed O within 4 Å", "neighbours_(and_how_many_O_each_metal_has)": "Ga at 1.84 Å (4 O), In at 2.11 Å (6 O), In at 2.14 Å (5 O)", "from_the_defect_Å": 2.73, "in_the_perfect_film": "Ga at 1.88 Å (5 O), In at 2.08 Å (5 O), In at 2.10 Å (6 O)", "moved_from_there_Å": 0.21, "initial-state_shift_in_r²SCAN_eV": 0.11, "of_which_the_change_from_the_perfect_film_eV": 0.55, "shift_with_the_hole_eV": {"r²SCAN": 0.01, "LAK": 0.02, "HSE06": 0.03}}, {"line": "In 3d of atom 15", "is": "a metal with a share of the trapped electrons", "neighbours": "O at 2.22, 2.23, 2.27, 2.43 and 2.58 Å; nearest metal Ga at 2.88 Å", "from_the_defect_Å": 1.66, "in_the_perfect_film": "O at 2.15, 2.17, 2.19, 2.19, 2.23 and 2.30 Å; nearest metal Ga at 3.10 Å", "moved_from_there_Å": 0.55, "s_electrons_gained_in_r²SCAN": 0.11, "initial-state_shift_in_r²SCAN_eV": 0.74, "of_which_the_change_from_the_perfect_film_eV": 0.4, "shift_with_the_hole_eV": {"r²SCAN": 0.23, "LAK": 0.26, "HSE06": 0.22}}, {"line": "Ga 2p of atom 56", "is": "a metal with a share of the trapped electrons", "neighbours": "O at 1.85, 1.88 and 1.98 Å; nearest metal In at 2.88 Å", "from_the_defect_Å": 1.82, "in_the_perfect_film": "O at 1.83, 1.84, 1.86 and 1.95 Å; nearest metal Zn at 2.87 Å", "moved_from_there_Å": 0.2, "s_electrons_gained_in_r²SCAN": 0.1, "initial-state_shift_in_r²SCAN_eV": 0.15, "of_which_the_change_from_the_perfect_film_eV": -0.15, "shift_with_the_hole_eV": {"r²SCAN": -0.45, "LAK": -0.49, "HSE06": -0.46}}], "other_atoms_within_4_Å": {"columns": "the atom (and its neighbours), its distance from the defect in Å, its initial-state shift in r²SCAN, and the change in that from the perfect film, in eV", "rows": ["Ga 50 (4 O, was 5 O) 2.57 0.31 0.32", "O 147 (In2Ga2) 2.59 0.71 0.46", "O 74 (In3Ga) 2.93 0.43 -0.15", "O 75 (InGa2) 3.02 -0.08 -0.06", "Ga 36 (4 O) 3.14 -0.49 -0.10", "O 131 (In2Ga) 3.16 -0.25 0.02", "O 151 (In2Ga2) 3.16 -0.32 -0.17", "O 171 (In2Ga) 3.25 -0.42 -0.06", "O 118 (GaZn2) 3.36 -0.42 -0.25", "O 80 (InGa2Zn) 3.46 0.37 -0.26", "O 97 (In2Ga2) 3.59 0.45 -0.02", "O 93 (InGa2) 3.68 -0.16 0.38", "O 99 (InGa2) 3.82 0.10 0.01", "In 27 (5 O, was 6 O) 3.83 0.37 0.19", "In 19 (6 O) 3.87 -0.15 -0.05", "O 170 (InGa2, was In2Ga2) 3.88 0.31 -0.08", "In 11 (6 O) 3.97 0.06 0.15", "O 120 (In3Ga) 3.97 0.11 -0.04"]}, "initial-state_shifts_in_r²SCAN_of_the_cell's_101_O": {"mean_change_from_the_perfect_film_of_the_14_within_4_Å_eV": 0.02, "greatest_eV": {"here": 1.24, "at_the_same_sites_in_the_perfect_film": 1.36}, "number_over_+0.8_eV": {"here": 2, "at_the_same_sites_in_the_perfect_film": 2}}, "mean_seconds_for_one_hole_on_16_vCPUs,_with_the_last_two_starting_from_r²SCAN's_orbitals": {"the start in PBEsol": 223, "r²SCAN": 407, "LAK": 550, "HSE06": 2782}, "run_times": ["r²SCAN ground state, with core levels and field gradients, in VASP, 2 runs (173 to 174 atoms): 559 to 703 s each on 16 vCPUs (Intel Xeon).", "single points with a core hole in r²SCAN, then LAK, then HSE06, in VASP, 3 runs (173 atoms): 3,516 to 4,747 s each on 16 vCPUs (AMD EPYC, Intel Xeon).", "LAK ground state, with core levels and field gradients, in VASP (173 atoms): 779 s on 16 vCPUs (Intel Xeon).", "HSE06 ground state, with core levels and field gradients, in VASP (173 atoms): 2,716 s on 16 vCPUs (AMD EPYC)."]}